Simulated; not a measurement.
{"fragment": "acac", "formula": "C5H7O2", "abbreviations": {"acac": "acetylacetonate, C5H7O2"}, "face": "Ir(100)", "about": "Part of a network of reactions for the thermal atomic layer deposition of Ir on itself. The slab was cut from the crystal at rev-vdW-DF2's lattice (a = 3.859 Å), and is 7.7 Å thick, with its lowest 60% of atoms held. In rev-vdW-DF2 its surface energy is 22% above that of the lowest face that was tried, (111). In rev-vdW-DF2's tests of this slab with Cl, CO and an adatom, a finer k-mesh than the energies' moved an energy of adsorption by up to 0.009 eV (0.5%), a wider cell (where the site was the same) by 0.02 eV (0.9%), and more held layers by 0.06 eV (3.3%), where the percentages are of those energies' mean size. This face is as it was cut. A real clean Ir(100) takes on a denser, nearly hexagonal top layer, which many adsorbates undo, and which wasn't calculated.", "method": "Plane-wave PAW DFT. rev-vdW-DF2 made the structures and vibrations, from starts that learned potentials proposed, and r²SCAN+rVV10, optB88-vdW and RPBE are single points on those structures. optB88-vdW is close kin to rev-vdW-DF2, so their agreement shows little, and RPBE has no dispersion, so it binds large fragments too weakly. A star marks what is adsorbed. Each fragment is alone in its cell on a clean face, where a film that grows is crowded and rough. Energies are electronic, with no zero-point energy unless they say so. The slab is Ir80, with its lowest 48 atoms held, in a cell of 1.19 nm² by 25 Å, with a dipole correction. Its k-mesh is 2×2 shifted for structures and 3×3 shifted for energies, which are extrapolated from a Gaussian smearing of 0.2 eV. Each energy had a search for lower electronic states. rev-vdW-DF2's also tested for a magnet, and the other methods have spin only where it found one. Free molecules and solids were relaxed in rev-vdW-DF2 too, in cells and meshes of their own, and each method has one cutoff for them and the slab. Atoms count as bonded within 1.22 times the sum of their covalent radii plus 0.1 Å, and hollows of different stacking aren't told apart. Wavenumbers are with the slab held still, so by the reduced mass the stretch of a bond to one of its atoms is too low, by up to about half where that atom is much the lighter.", "search": "The learned potential PET-MAD relaxed 112 starts, which were made by docking it at random sites. It then tried 96 changes to the lowest. Another learned potential relaxed 144 more starts. DFT relaxed 5 of the proposed structures.", "known_errors": ["Against 9 binding energies of H, O and small molecules on Ru, Rh and Ir, derived from measurements, the mean absolute error was 0.33 eV (29% of the mean size) in rev-vdW-DF2, 0.49 (43%) in r²SCAN+rVV10, 0.33 (29%) in optB88-vdW and 0.29 (25%) in RPBE. In rev-vdW-DF2, all of them were too strong. RPBE's error is mostly that of NH₃ and two alkanes, which it binds too weakly or not at all. In rev-vdW-DF2, 7 differences between them of over 0.2 eV (0.61 on average) were 25% off, and 100% had the right sign. So rev-vdW-DF2 missed our pass mark (0.2 eV and 25%, with differences under 50% off and 85% right in sign). Trends between faces are barely tested. No measured case had a halogen, a precursor or a large ligand, or was on Mo or a compound.", "A random 75 early fragments were searched again, about three times as hard and from another seed. In rev-vdW-DF2 that found a state over 0.1 eV lower (3% of a mean formation energy) in 6 of them, by at most 0.8 eV. The larger ones among them had had about 50 to 65 starts on PET-MAD, where later ones have 112."], "first_starts_that_became_something_else_on_PET-MAD": {"CH3C(O)CC(CH3)O* + H*": 1}, "formation_energy_eV": {"reaction": "5 CH4(g) + 2 H2O(g) → acac* + 8.5 H2(g)", "rev-vdW-DF2": 3.57, "r²SCAN+rVV10": 3.88, "optB88-vdW": 3.51, "RPBE": 6.08, "range": "2.57 eV, 60% of their mean size (0.37 eV without RPBE)", "signs": "agree"}, "in_rev-vdW-DF2": {"bonded": "C to 1 Ir (×2); O to 1 Ir (×2); C to 2 Ir", "bonds_to_the_slab_Å": {"C5–Ir(s)": [2.16], "O6–Ir(s)": [2.0], "C7–Ir(s)": [2.37, 2.37], "C9–Ir(s)": [2.16], "O14–Ir(s)": [2.0]}, "own_bonds_Å": {"C1–C5": 1.51, "C5–O6": 1.35, "C5–C7": 1.48, "C7–C9": 1.48, "C9–C10": 1.51, "C9–O14": 1.35}, "bader_charge_e": -0.69, "bader_charges_e": {"C1": 0.03, "C5": 0.53, "O6": -0.95, "C7": -0.14, "C9": 0.53, "C10": 0.03, "O14": -0.95}, "work_function_eV": {"clean": 5.81, "with_it": 5.11}, "d_band_centre_of_the_bonded_atoms_when_clean_eV": -2.02, "largest_move_of_a_slab_atom_Å": 0.1, "wavenumbers_cm-1": "97 122 143 159 192 220 234 238 277 334 339 383 436 457 573 597 625 795 831 907 940 972 990 999 1084 1139 1176 1182 1324 1342 1343 1407 1409 1416 1418 2915 2916 2979 2981 3032 3033 3072", "poses_and_their_eV_above_it_on_the_structures_mesh": [["C to 1 Ir (×2); O to 1 Ir (×2); C to 2 Ir", 0.0], ["O to 1 Ir (×2); C to 1 Ir (×2)", 0.27], ["C to 1 Ir (×2); O to 2 Ir (×2)", 0.29], ["C to 1 Ir (×2); O to 2 Ir; O to 1 Ir", 0.44]], "structure_Å": "C1 0.00 0.00 3.06; H2 -1.10 0.02 3.08; H3 0.39 0.23 4.07; H4 0.33 -1.01 2.79; C5 0.56 1.00 2.07; O6 1.91 0.95 1.99; C7 -0.12 2.31 1.99; H8 -1.12 2.31 2.43; C9 0.57 3.62 2.07; C10 0.00 4.63 3.06; H11 0.39 4.40 4.07; H12 -1.10 4.60 3.08; H13 0.33 5.64 2.78; O14 1.92 3.67 1.99; Ir(s) -0.28 0.90 0.09; Ir(s) 2.49 0.91 0.08; Ir(s) -0.28 3.72 0.09; Ir(s) 2.49 3.71 0.08"}, "run_times": ["a search for a fragment's poses with the learned potential PET-MAD (94 atoms): 1,324 s on 16 vCPUs (Intel Xeon).", "relaxations with a learned potential, and not DFT (94 atoms): 10 s on one shared H100.", "rev-vdW-DF2 relaxation of a slab, 6 runs (80 to 94 atoms): 58 to 482 s each on 16 vCPUs (AMD EPYC, Intel Xeon).", "rev-vdW-DF2 single point on a slab, with a search for lower electronic states, 3 runs (80 to 94 atoms): 29 to 909 s each on 16 vCPUs (AMD EPYC, Intel Xeon).", "r²SCAN+rVV10 single point on a slab, with a search for lower electronic states, 2 runs (80 to 94 atoms): 193 to 334 s each on 16 vCPUs (AMD EPYC, Intel Xeon).", "optB88-vdW single point on a slab, with a search for lower electronic states, 2 runs (80 to 94 atoms): 49 to 111 s each on 16 vCPUs (AMD EPYC).", "RPBE single point on a slab, with a search for lower electronic states, 2 runs (80 to 94 atoms): 56 to 81 s each on 16 vCPUs (AMD EPYC, Intel Xeon).", "rev-vdW-DF2 force constants of an adsorbate by finite differences in the DFT code, 3 runs (94 atoms): 833 to 2,514 s each on 16 vCPUs (AMD EPYC, Intel Xeon)."]}